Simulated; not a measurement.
{"formula": "NiAg3Al6", "space_group": "Pnnm", "property": "relaxed structure and formation energy", "method": {"name": "r²SCAN", "program": "dft", "known_error": "On alloys and other crystals with few anions or none in our tests, it missed measured formation enthalpies by 0.05 eV per atom and volumes by 1.5% on average. Its competing phases and elements may have used any of our builds. Put on one zero, their energies agreed within 0.13 meV per atom in nine of ten, but about one magnetic run in fifty ended in another state."}, "notes": ["A learned potential took the relaxation's first steps, and DFT finished it. No distortion of lower symmetry was looked for, except any that an order of spins or orbitals brings, so the crystal may be unstable against one.", "The hull is built from a list of measured and predicted phases of these elements, in the same method. Most of those were relaxed by a learned potential and then loosely by DFT, which in a few left the potential's cell as it was.", "In our tests the cohesive energies of 22 transition metals missed by 0.4 eV per atom on average, and a compound carries its elements' errors in proportion.", "The states at the Fermi level are averaged over about 0.1 eV.", "A label such as Ag1 counts that element's sites, in the structure's order.", "The formation energy is relative to ferromagnetic fcc Ni, fcc Ag and fcc Al.", "Our list of phases has no other structure of this formula, so none was compared."], "values": {"formation_energy_eV_per_atom": -0.106, "energy_above_hull_meV_per_atom": 85, "cohesive_energy_eV_per_atom": 3.59, "band_gap_eV": 0.0, "states_at_fermi_level_per_eV_per_atom": 0.23, "unenhanced_sommerfeld_coefficient_mJ_per_K2_per_mol_of_atoms": 0.54, "density_g_per_cm3": 5.64, "volume_Å3_per_atom": 16.03, "magnetic_order": "none", "dimensions_of_bonding": 3, "is_polar": false, "nearest_neighbours_Å": {"Ni–Al": 2.43, "Ag–Al": 2.61}, "neighbours": {"Ni": "8 Al (2 at 2.43, 4 at 2.49 and 2 at 2.54 Å) [cube]", "Ag1": "8 Al (2 at 2.63, 2 at 2.77 and 4 at 2.90 Å) and 4 Ag at 2.85 Å [cuboctahedron]", "Ag2": "9 Al (7 at 2.61 to 2.80 and 2 at 3.27 Å), 2 Ag at 2.85 Å and 1 Ni at 3.04 Å", "Al1": "1 Ni at 2.43 Å, 4 Ag (1 at 2.61, 1 at 2.63 and 2 at 2.71 Å) and 5 Al (1 at 2.66, 2 at 2.86 and 2 at 2.87 Å)", "Al2": "1 Ni at 2.54 Å, 6 Al at 2.66 to 3.11 Å and 6 Ag (4 at 2.73 to 2.90 and 2 at 3.27 Å)", "Al3": "2 Ni at 2.49 Å, 6 Al at 2.66 to 3.11 Å and 3 Ag (2 at 2.71 and 1 at 2.77 Å)"}, "lowest_mixture_of_other_formulas": [{"formula": "AgAl", "space_group": "Pmmn", "share_of_atoms": 0.6, "formation_energy_eV_per_atom": -0.043, "structure_is_from": "Alexandria"}, {"formula": "NiAl3", "space_group": "Pnma", "share_of_atoms": 0.4, "formation_energy_eV_per_atom": -0.412, "structure_is_from": "the Materials Project"}], "energy_above_that_mixture_meV_per_atom": 85}, "structure": {"cell": {"a": 7.558, "b": 10.096, "c": 4.202}, "sites": [["Ni", "2a", 0, 0, 0], ["Ag", "2c", 0, 0.5, 0], ["Ag", "4g", 0.3471, 0.1517, 0], ["Al", "4g", 0.0225, 0.2404, 0], ["Al", "4g", 0.2931, 0.877, 0], ["Al", "4g", 0.3528, 0.5725, 0]], "relaxed_in": "r²SCAN", "before_relaxation": {"source": "a calculated one from the Alexandria database", "space_group": "Pnnm", "cell": {"a": 7.651, "b": 10.296, "c": 4.192}, "sites": [["Ni", "2a", 0, 0, 0], ["Ag", "2c", 0, 0.5, 0], ["Ag", "4g", 0.3514, 0.1557, 0], ["Al", "4g", 0.0271, 0.2386, 0], ["Al", "4g", 0.2901, 0.877, 0], ["Al", "4g", 0.3502, 0.5671, 0]]}}, "notes_on_the_results": {"notes": ["No lower state came from starting with parallel or opposed spins."]}, "run_times": {"relaxation_and_ground_state": ["The learned potential PET-OMat, first guess at the structure, which DFT may not use (20 atoms): 7 s on 4 vCPUs (AMD EPYC).", "r²SCAN single point, 3 runs (20 atoms): from 19 s (144 k-points, light settings) to 29 s (36 k-points, spin-polarised) on 4 vCPUs (Intel Xeon), summing to 71 s.", "r²SCAN single point, 7 runs: from 7 s (20 atoms, 120 k-points, spin-polarised, light settings) to 63 s (40 atoms, 72 k-points, spin-polarised, light settings) on 16 vCPUs (Intel Xeon), summing to 3.1 min.", "r²SCAN relaxation (20 atoms, 120 k-points, 6 steps): 14 s on 16 vCPUs (Intel Xeon).", "r²SCAN single point with band energies (20 atoms, 144 k-points, bands at 156 k-points): 13 s on 16 vCPUs (Intel Xeon).", "Together these used 62 vCPU-minutes."]}}